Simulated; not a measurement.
{"property": "core-level binding energies and their shifts (XPS)", "surface": "α-cristobalite SiO₂(101) with 4.9 single silanols per nm²", "species": "What this step leaves on the surface.", "step": "Co-reactant's ligand exchange, on α-cristobalite SiO₂(101) with 4.9 single silanols per nm²: first SbI₃ binds at O–H and loses I as HI; and in this step H₂O replaces the grafted group's I with OH, releasing HI", "equation": "O–SbI₂* + H₂O → O–SbI(OH)* + HI", "notation": "A star marks what is bound to the surface. The atoms before a grafted atom count the surface's hydrogens that its ligands have taken, and it may be bonded to more.", "molecules": ["SbI₃, antimony triiodide", "H₂O, water", "HI, hydrogen iodide"], "structure_from": "r²SCAN+rVV10 in our DFT code relaxed it, after a search with a learned potential. In that functional the step's energy is +0.60 eV, where a negative one is downhill. That doesn't show that the step occurs, and the product may have lower forms.", "series": ["Core levels after a step on α-cristobalite SiO₂(101) with 4.9 single silanols per nm²: first MI₃ binds at O–H and loses I as HI; and in this step H₂O replaces the grafted group's I with OH, releasing HI, changing the central atom M", "Core levels after a step on α-cristobalite SiO₂(101) with 4.9 single silanols per nm²: first SbL₃ binds at O–H and loses L as HL; and in this step H₂O replaces the grafted group's L with OH, releasing HL, changing the ligand L"], "slab": "The slab was cut from the bulk crystal, with two sheets of tetrahedra. Its lowest layers are held at the bulk's places, and their cut bonds are capped with H. Its top was annealed with the learned potential PET-MAD-S 1.6, and r²SCAN+rVV10 then chose among several forms. Here its cell has 65 O, 32 Si, 16 H, Sb and I in all, on 1.63 nm², which makes 0.61 of the added species per nm².", "definition": "A binding energy is the energy that takes one electron out of that atom's core shell, with the other electrons relaxed and the nuclei held, as in the main line of an X-ray photoelectron spectrum (XPS). It counts from the clean face's vacuum level, with the substrate's own lines held where they are on the clean face, as spectra are aligned in practice. A measured spectrum counts from the sample's Fermi level, and so lies several eV lower, so it's the distances between the lines here, the substrate's included, that compare with one. A shift is this line less the other, so that a positive one is a higher binding energy. Its initial-state part is the change in the depth of the shell's Kohn–Sham level without a hole, and its final-state part is the rest, which is negative where the hole is better screened. Satellites, multiplets and vibrations are left out.", "method": "Plane-wave PAW DFT in VASP 6.6.1, in r²SCAN, HSE06 and PBEsol, all on that one structure, with a cutoff of 450 eV, real-space projectors, Gaussian smearing of 0.05 eV, the Γ point, and the Coulomb kernel cut off across the vacuum. The PAW files are O, Si_GW, H, Sb_d_GW and I. Each energy is the difference of two self-consistent total energies, with and without the hole (ΔSCF). The hole is spherical and has no spin, and the rest of the core is frozen. The runs have no spin. The electron leaves the slab. Our own classical correction turns the thin slab, with a hole in every cell, into a thick solid with one hole. It treats the hole as a charge in a layered dielectric (after Komsa and Pasquarello, Phys. Rev. Lett. 110, 095505, 2013), whose permittivity is the slab's own answer to a field in r²SCAN. With a hole the bands' fillings are held, with few or no empty bands, so VASP's warnings of too few bands and of their order are expected. The energy is minimised until a step gains under 3 meV, or for at most 16 steps (twice, if those still gain over 30), in PBEsol from the ground state's orbitals, and then in each other functional from the last one's. That aims at the state which grows out of the ground state, though where the hole pulls an empty level down, electrons can drift into it. Charges are Bader's, from critic2, and count the hole's own. They're only a rough guide to a shift, since a hole makes its atom's basin swell, and the border between two atoms of one element moves easily. So a species' gain of Bader electrons overstates what the hole draws from the slab, most of all where its atom is bonded to the surface. A bond here is a distance within about 0.4 Å of the sum of two covalent radii.", "scale": "The calculation gives only differences, so each functional is made to match one measured line of each element, which no shift depends on: Sb 3d5/2 at 528.2 eV from the Fermi level in antimony (as given by the X-Ray Data Booklet), with HSE06 made to match r²SCAN on SbH3 gas instead; I 3d5/2 at 627.56 eV in HI gas (as given by Beach, 1985); O 1s at 539.9 eV in H2O gas (as given by Ozaki et al., 2016); Si 2p3/2 at 107.1 eV in SiH4 gas (our estimate from the 107.3 eV that Ozaki et al., 2016 give for Si 2p, which we take for the doublet's centre). ", "known_errors": "Our lab check was on OH, water and small molecules on oxides, half of them on TiO₂. r²SCAN missed 14 measured shifts between two lines of one element in one sample by 0.30 eV on average, or 11% of their mean size (HSE06 by 0.31 eV and PBEsol by 0.29 eV), and by 1.1 at most, and had the right sign in 14 of the 14 of 0.2 eV or more. It missed 4 distances between lines of unlike elements by 0.34 eV on average, or 0.16% (HSE06 by 0.26 eV and PBEsol by 0.53 eV), and by 0.5 at most. That met our own marks. It had no case like this one, with such a species on this sort of substrate, so these values' errors may be larger. The scale of Sb is set in a metallic crystal, and carries over to other materials less well. On such scales r²SCAN's binding energies of gases were off from measurements by -0.1 to +0.1 eV for Sn, -1.2 to -0.3 eV for Ti, -1.1 to -0.3 eV for Cr, +0.3 to +0.4 eV for Fe and +0.2 to +0.9 eV for Co (at most 0.3%), and no other element was tested. A distance between such a line and another element's has that error too, and shifts between like compounds should be surer. On the molecules by which we chose the PAW files, r²SCAN's shifts differed on average from those of all-electron PySCF, whose whole core relaxes, by 0.01 eV for Sb (0%; 3 molecules; 0.03 eV in the final-state part alone), 0.05 eV for I (1%; 3 molecules; 0.32 eV in the final-state part alone), 0.03 eV for O (2%; 8 molecules; 0.05 eV in the final-state part alone) and 0.18 eV for Si (7%; 6 molecules; 0.11 eV in the final-state part alone). In tests on a few insulators and semiconductors, a line moved by 0.03 eV on average and 0.16 at most with the holes twice as far apart, at the same coverage (21 holes, in PBEsol); by 0.03 eV on average and 0.10 at most with a thicker slab (9 holes, in PBEsol); by 0.01 eV on average and 0.08 at most with a finer k-mesh (15 holes, in PBEsol); by 0.03 eV on average and 0.13 at most with a cutoff of 600 eV and exact projectors (9 holes, in r²SCAN). Between our thin slabs of one compound, the distance of the substrate's own lines from each other varies by up to about 0.4 eV (0.7 in SrTiO₃). No shift of a surface species from a free molecule was checked against measurements, and such a one also has the error of the face's vacuum level. The lines are for this coverage, and include the field of the species in the other cells. In three PBEsol tests outside metals, a quarter of the coverage moved a line by 0.14 to 0.37 eV, or 14 to 27% of the species' change to the vacuum level. A line also depends on its structure: bonds 0.02 Å shorter moved one molecule's Hf 4f by 0.22 eV.", "substrate": {"about": "Its own lines are of a hole on one atom near the clean slab's middle, which is only 4 Å under its outermost atoms, moved by their initial-state shifts to the mean of that element's atoms there.", "binding_energy_eV": {"Si 2p3/2": {"r²SCAN": 108.64, "HSE06": 108.69, "PBEsol": 108.4}, "O 1s": {"r²SCAN": 537.97, "HSE06": 537.95, "PBEsol": 537.94}}, "electronic_permittivity_in_the_slab's_middle_in_r²SCAN": 2.2, "change_of_the_vacuum_level_from_the_clean_face's_in_r²SCAN_eV": -0.27}, "lines": [{"line": "Sb 3d5/2", "atom": "Sb1", "which_is": "Sb in HIOSb, bonded to O and I, and to O of the surface", "atoms_like_it_with_itself": 1, "bond_lengths_ang": {"O": [1.95], "I": [2.78], "surface O": [1.94]}, "height_over_the_clean_face's_outermost_heavy_atom_ang": 1.5, "doubt": "Its energy was slow to settle, probably as electrons drifted into a level that the hole pulls down. So every functional's value may include some or all of that transfer, and a measured line may be split, or lie higher. ", "binding_energy_eV": {"r²SCAN": 536.82, "HSE06": 536.95, "PBEsol": 536.73}, "shifts": [{"from": "free SbI3's Sb bonded to 3 I", "eV": {"r²SCAN": 0.23, "HSE06": 0.27, "PBEsol": 0.19}, "initial-state_part_in_r²SCAN_eV": 0.19, "final-state_part_in_r²SCAN_eV": 0.04}], "in_r²SCAN": {"bader_charge_without_and_with_the_hole_e": [1.71, 1.96], "species'_gain_of_bader_electrons_with_the_hole": 0.23, "correction_for_the_hole's_images_already_included_eV": 2.21}}, {"line": "I 3d5/2", "atom": "I2", "which_is": "I in HIOSb, bonded to Sb", "atoms_like_it_with_itself": 1, "bond_lengths_ang": {"Sb": [2.78]}, "hydrogen_bonds": ["accepted from O, 2.89 Å from the H"], "height_over_the_clean_face's_outermost_heavy_atom_ang": 2.3, "doubt": "Its energy was slow to settle, probably as electrons drifted into a level that the hole pulls down. So every functional's value may include some or all of that transfer, and a measured line may be split, or lie higher. ", "binding_energy_eV": {"r²SCAN": 626.09, "HSE06": 626.12, "PBEsol": 626.13}, "shifts": [{"from": "free SbI3's I bonded to Sb", "eV": {"r²SCAN": -0.02, "HSE06": -0.02, "PBEsol": -0.01}, "initial-state_part_in_r²SCAN_eV": 0.28, "final-state_part_in_r²SCAN_eV": -0.3}], "in_r²SCAN": {"bader_charge_without_and_with_the_hole_e": [-0.41, 0.2], "species'_gain_of_bader_electrons_with_the_hole": 0.15, "correction_for_the_hole's_images_already_included_eV": 2.25}}, {"line": "O 1s", "atom": "O3", "which_is": "O in HIOSb, bonded to H and Sb", "atoms_like_it_with_itself": 1, "bond_lengths_ang": {"H": [0.98], "Sb": [1.95]}, "hydrogen_bonds": ["accepted from O, 1.84 Å from the H", "donated to O, 1.88 Å from the H"], "height_over_the_clean_face's_outermost_heavy_atom_ang": 1.5, "doubt": "Its energy was slow to settle, probably as electrons drifted into a level that the hole pulls down. So every functional's value may include some or all of that transfer, and a measured line may be split, or lie higher. ", "binding_energy_eV": {"r²SCAN": 537.7, "HSE06": 537.68, "PBEsol": 537.75}, "shifts": [{"from": "the substrate's own line", "eV": {"r²SCAN": -0.28, "HSE06": -0.27, "PBEsol": -0.19}, "initial-state_part_in_r²SCAN_eV": 0.22, "final-state_part_in_r²SCAN_eV": -0.5}, {"from": "free H2O's O bonded to 2 H", "eV": {"r²SCAN": -2.2, "HSE06": -2.22, "PBEsol": -2.15}, "initial-state_part_in_r²SCAN_eV": 0.81, "final-state_part_in_r²SCAN_eV": -3.01}], "in_r²SCAN": {"bader_charge_without_and_with_the_hole_e": [-1.3, -0.82], "species'_gain_of_bader_electrons_with_the_hole": 0.17, "correction_for_the_hole's_images_already_included_eV": 2.2}}, {"line": "O 1s", "atom": "O4", "which_is": "surface O bonded to Si, and to Sb of the species", "atoms_like_it_with_itself": 1, "bond_lengths_ang": {"Si": [1.61], "species Sb": [1.94]}, "height_over_the_clean_face's_outermost_heavy_atom_ang": -0.4, "doubt": "Its energy was slow to settle, probably as electrons drifted into a level that the hole pulls down. So every functional's value may include some or all of that transfer, and a measured line may be split, or lie higher. ", "binding_energy_eV": {"r²SCAN": 537.35, "HSE06": 537.31, "PBEsol": 537.39}, "shifts": [{"from": "the substrate's own line", "eV": {"r²SCAN": -0.62, "HSE06": -0.64, "PBEsol": -0.55}, "initial-state_part_in_r²SCAN_eV": 0.11, "final-state_part_in_r²SCAN_eV": -0.73}], "in_r²SCAN": {"bader_charge_without_and_with_the_hole_e": [-1.46, -0.86], "correction_for_the_hole's_images_already_included_eV": 2.09}}], "agreement_of_the_functionals": {"shifts_whose_sign_they_agree_on": 4, "shifts_whose_sign_they_disagree_on": 0, "other_shifts_within_0.1_eV_of_zero_in_one_or_more": 1, "their_mean_span": "0.07 eV, or 10% of the shifts' mean size"}, "clean_face's_top_atoms'_binding_energies_in_r²SCAN_eV": ["O bonded to H and Si, 0.3 Å deep: 538.52", "O bonded to 2 Si, 1.3 Å deep: 538.13", "O bonded to 2 Si, 1.9 Å deep: 538.04", "O bonded to 2 Si, 2.9 Å deep: 537.98"], "structure": {"about": "In Å, with z along the outward normal. The atoms with lines are numbered, and the rest of the species and the slab's nearest atoms follow.", "cell_ang": [[12.857, 0.0, 0.0], [-2.052, 12.692, 0.0], [0.0, 0.0, 21.0]], "atoms": ["Sb1 0.00 0.00 0.00", "I2 -2.41 1.09 0.85", "O3 1.04 1.64 0.04", "O4 -0.47 0.15 -1.87", "H 0.61 2.38 -0.44", "Si -0.50 -0.58 -3.31", "H 2.59 1.05 -0.75", "O -0.49 3.62 -1.34", "H -1.37 3.31 -1.11", "O 0.12 0.47 -4.37", "O -2.00 -1.00 -3.72", "O 0.36 -1.95 -3.30", "O 3.14 0.49 -1.34", "H -3.96 2.64 -1.04", "O 2.05 1.96 -3.24", "Si -0.33 4.25 -2.84", "Si 0.87 1.91 -4.33", "O -3.35 1.18 -3.34"]}, "run_times": ["the ground state of a slab in VASP, in PBEsol and then r²SCAN and then HSE06, with its answer to a field (115 atoms): 2,684 s on 16 vCPUs (Intel Xeon).", "a core hole of a slab in VASP, in PBEsol and then r²SCAN and then HSE06, 4 runs (115 atoms): 1,200 to 4,111 s each on 16 vCPUs (AMD EPYC)."]}